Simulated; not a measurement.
{"formula": "Ba2CeAg2Se5", "space_group": "C2/m", "property": "spin–orbit splittings at the band edges", "method": {"name": "r²SCAN with spin–orbit coupling", "program": "dft", "known_error": "In our tests on 11 semiconductors with no atom heavier than tellurium, r²SCAN's split-off energies were typically 5% under the measured ones (in Carrier and Wei, arXiv:cond-mat/0403409), while its gaps are usually too narrow, and its spin splittings have had only one test against measurement (Sakano et al., arXiv:1205.3005)."}, "notes": ["The bands, and so the gap, were made self-consistent with spin–orbit coupling, with no atom moved.", "The crystal has an inversion, which with time reversal keeps every level twofold, so no band's spins are split.", "Coordinates of k are in the reciprocal axes of the conventional cell.", "The remaining notes are on the crystal's structure and ground state.", "r²SCAN leaves the 4f electron of trivalent Ce at the Fermi level, which can make an insulator a metal. A partly filled 4f shell has several states in r²SCAN, and a calculation can end in one that is up to 0.1 eV per atom above the lowest.", "r²SCAN+rVV10 puts Cu's and Ag's filled d levels too high, so such a compound's gap is typically 0.6 to 1.1 eV too narrow, and can close."], "caution": "The crystal's structure or ground state is in some doubt; see the notes after the results.", "structure": {"cell": {"a": 14.311, "b": 4.369, "c": 10.175, "beta": 118.02}, "sites": [["Ag", "4i", 0.429, 0, 0.6945], ["Ba", "4i", 0.167, 0, 0.716], ["Ce", "2a", 0, 0, 0], ["Se", "2d", 0, 0.5, 0.5], ["Se", "4i", 0.1677, 0, 0.2972], ["Se", "4i", 0.3854, 0, 0.0551]], "relaxed_in": "r²SCAN+rVV10", "starting_structure": "a guess, made by putting other elements into another crystal's structure, and relaxing or resizing it with learned potentials"}, "values": {"r²SCAN_gap_without_the_coupling_eV": 0.36, "r²SCAN_gap_with_the_coupling_eV": 0.24, "valence_top_at": "Γ", "conduction_bottom_at": "near k = (0.04, 0.49, −0.04)", "valence_spin_splitting_meV": 0, "valence_spin_splitting_coefficient_α_eV_Å": 0, "conduction_spin_splitting_meV": 0, "conduction_spin_splitting_coefficient_α_eV_Å": 0}, "ground_state": {"method": "r²SCAN+rVV10", "program": "dft", "energy_above_hull_meV_per_atom": 0, "magnetic_order": "none"}, "notes_on_the_results": {"notes": ["Without the coupling, neither edge is a threefold level that lies clear of the other bands, so no split-off energy is given.", "The remaining notes are on the crystal's structure and ground state.", "Its Ce comes out tetravalent, with no moment, which is doubtful in a compound without N, O, F or Cl: in our tests Ce was trivalent in all 30 such compounds that had a gap and a measured structure, though most of their formulas ask for that. So the real crystal, if it exists, may have moments on Ce, and then a narrower gap or none, whatever the method's usual error."]}, "run_times": {"this_property": ["r²SCAN single point, 2 runs (10 atoms): 10 s (144 k-points) and 12 s (36 k-points) on 4 vCPUs (AMD EPYC).", "r²SCAN single point with band energies (10 atoms, 108 k-points, bands at 126 k-points): 20 s on 16 vCPUs (AMD EPYC).", "r²SCAN single point with band energies (10 atoms, 108 k-points, bands at 14 k-points): 31 s on 4 vCPUs (AMD EPYC).", "r²SCAN+SOC single point with band energies (10 atoms, 54 k-points, with a search for the band edges over many further k-points): 17 s on 16 vCPUs (AMD EPYC).", "Together these used 13 vCPU-minutes."]}}